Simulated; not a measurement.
{"formula": "Mo5Pt3", "space_group": "Cmmm", "property": "Bader charges", "method": {"name": "r²SCAN, with Bader's analysis of the density", "program": "our DFT code", "known_error": "In our tests on over 100 crystals, our DFT code's and VASP's mean charges of an element differed by 0.01 e in the median, and by about 0.3 e at most, in perchlorates, where our DFT code's match a calculation with all the electrons."}, "notes": ["Sites are numbered by element in the order of the structure's list, and are given only where an element's atoms differ by 0.05 e or more.", "A Bader charge is not an oxidation state: in a salt it's usually smaller, and in an alloy it also counts how the atoms share the space.", "Our own script averages the atoms' charges, and gives any maximum of the density on a bond between two like atoms of a non-metal or metalloid to those atoms.", "Electrons between the atoms, as in an electride, count as an atom's unless the density has a maximum there.", "The values leave out spin–orbit coupling."], "values": {"mean_charges_e": {"Mo": 0.62, "Pt": -1.03}, "charges_of_unlike_sites_e": {"Mo1": 0.46, "Mo2": 0.66, "Mo3": 0.65, "Pt1": -0.84, "Pt2": -1.12}, "mean_basin_volumes_Å3": {"Mo": 13.8, "Pt": 17.8}}, "structure": {"cell": {"a": 7.819, "b": 8.036, "c": 3.889}, "sites": [["Mo", "2a", 0, 0, 0], ["Mo", "4e", 0.25, 0.25, 0], ["Mo", "4j", 0, 0.2491, 0.5], ["Pt", "2b", 0.5, 0, 0], ["Pt", "4h", 0.2539, 0, 0.5]], "relaxed_in": "r²SCAN", "starting_structure": "a calculated one from the Alexandria database"}, "ground_state": {"method": "r²SCAN", "program": "our DFT code", "energy_above_hull_meV_per_atom": 63, "magnetic_order": "none"}, "run_times": {"this_property": ["Our DFT code, r²SCAN single point with Bader charges (8 atoms, 792 k-points): 29 s on 4 vCPUs (AMD EPYC)."]}}